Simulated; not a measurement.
{"formula": "Ba3Rh(CN)3", "space_group": "P6_3/m", "property": "effective masses", "method": {"name": "r²SCAN without spin–orbit coupling or phonons, as the bare bands' conductivity masses, averaged over each edge's carriers at 300 K", "program": "The DFT code and BoltzTraP2 26.3.1", "known_error": "We have no test on the edges of a gap that may lie between d levels, whose masses depend strongly on the functional."}, "notes": ["A carrier's mass is the harmonic mean over directions.", "The distance to the next band is the least at one k-point, among the states within 0.1 eV of the edge."], "caution": "Some of these results are doubtful; see the notes after them.", "structure": {"cell": {"a": 9.27, "c": 5.82}, "sites": [["Ba", "6h", 0.3754, 0.0686, 0.25], ["Rh", "2c", "1/3", "2/3", 0.25], ["C", "6h", 0.1456, 0.6978, 0.25], ["N", "6h", 0.0284, 0.7241, 0.25]], "relaxed_in": "r²SCAN", "starting_structure": "a calculated one from the Materials Project"}, "values": {"electron_mass_mₑ": 0.75, "electron_masses_by_direction_mₑ": {"in the ab plane": 0.6, "along c": 1.4}, "electron_density_of_states_mass_mₑ": 0.79, "effective_density_of_conduction_states_at_300_K_per_cm3": 1.8e+19, "conduction_bottom_at": "Γ", "distance_to_the_next_conduction_band_eV": 0.55, "hole_mass_mₑ": 1.7, "hole_masses_by_direction_mₑ": {"in the ab plane": 3.1, "along c": 0.87}, "hole_density_of_states_mass_mₑ": 4.8, "effective_density_of_valence_states_at_300_K_per_cm3": 2.6e+20, "valence_top_at": "H", "distance_to_the_next_valence_band_eV": 0.0}, "ground_state": {"method": "r²SCAN", "program": "dft", "energy_above_hull_meV_per_atom": 0, "magnetic_order": "none"}, "notes_on_the_results": {"notes": ["Two bands meet at the valence top.", "The gap of these bands, 0.55 eV, is well under HSE06's with spin–orbit coupling, 0.96, but HSE06 can overstate the gaps of such compounds, so either may be the nearer.", "The remaining notes are on the crystal's structure and ground state.", "At its size, the gap in r²SCAN is typically 20 to 40% too narrow, by our tests, and can be under half the real one."]}, "run_times": {"this_property": ["r²SCAN single point with band energies, 6 runs (20 atoms, 96 k-points): from 6 s (bands at 20 k-points) to 59 s (bands at 320 k-points) on 16 vCPUs (AMD EPYC), summing to 3.3 min.", "r²SCAN single point with band energies (20 atoms, 96 k-points, bands at 1 k-point): 20 s on 4 vCPUs (Intel Xeon).", "BoltzTraP2, band interpolation and Boltzmann transport (20 atoms, 3 bands, 546 irreducible k-points): 11 s on 4 vCPUs (Intel Xeon).", "Together these used 54 vCPU-minutes."]}}